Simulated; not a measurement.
{"material": "bilayer KC₃H₃O₃", "family": "bilayers of layered halides, oxides and other crystals", "design": {"layer": "KC3H3O3"}, "joint": "bilayer KC₃H₃O₃", "method": "Two layers in vacuum, at 0 K, with their atoms and lattice relaxed in r²SCAN+rVV10 (PAW, 500 eV, and 700 eV for the lattice). They are also pressed up to 1.2 Å closer and relaxed again, and the lower minimum is kept. Stiffnesses are those between the layers' centres of mass, with each plane of atoms free to move as a whole, and that for shear is the mean of two directions. The parted layers keep the joint's lattice. Where a crystal has two unlike gaps that alternate, only one is calculated. Band gaps are found on a k-mesh, where any spin–orbit shift is r²SCAN's, and any shift to HSE06 is interpolated from a mesh that may be coarser. Energies and forces have no spin–orbit coupling or dipole correction. No other stacking, magnetic order or charge-density wave is sought.", "check_against_measurements": {"summary": "The gap was compared with those of 43 bulk crystals (Crystallography Open Database), 36 of them with halogens outermost. On the 40 that gave a value it was 0.02 Å too wide on average, and 0.11 Å off in a change between two of them, against 1.0 Å for predicting none. Only three had gaps under 2 Å, which came out about 0.16 Å too narrow, and without them the error is 0.09 Å against 0.46. All but one had at most 8 atoms in a layer's cell, as only half of the list does. The comparison leaves out hydroxides, which are unchecked, and five layers with pnictogens outermost that had been compared earlier, one of which was 1.1 Å wider than its bulk crystal. The stiffnesses were compared with 13 crystals' each, nearly all from a bulk crystal's elastic constants or vibrations, which needn't be a bilayer's. A change in the shear stiffness was off by a factor of 2.3, against 2.7 for predicting none, and one in the normal stiffness by a factor of 2.6, which is no better than predicting none. Without that same pnictogen the factors are 1.5 and 1.9. The work of separation is unchecked.", "properties": {"gap between the layers": {"bar": "met", "least_change_taken_as_resolved": "0.35 Å"}}, "failed": {"normal stiffness": "an error in a change of 0.96 in the logarithm, against a bar of 0.25 and 0.88 for predicting no change"}}, "start": "The layers began as they lie in a measured crystal, of space group 14 (the Crystallography Open Database's entry 5000117; Rach et al., Zeitschrift für anorganische und allgemeine Chemie, 1988). Their gap began at 0.41 Å. Once relaxed, they were pressed 1.2 Å closer and relaxed again, which led to the same energy, within 0.002 J/m².", "spins": "The calculation has no spin polarisation.", "k_mesh": [14, 9], "values": {"normal_stiffness_GPa_per_nm": 30.6, "breathing_mode_per_cm": 30.2, "breathing_mode_share_of_rigid_motion": 0.84, "shear_stiffness_GPa_per_nm": 9.0, "shear_modes_per_cm": [11.5, 17.3], "gap_between_outermost_nuclei_angstrom": 0.047, "nearest_atoms": "H–O", "nearest_distance_angstrom": 2.44, "work_of_separation_J_per_m2": 0.219, "rigid_pull_angstrom_and_J_per_m2": [[-0.3605, 0.048], [-0.1805, 0.01], [-0.0005, 0.0], [0.1795, 0.0069], [0.3595, 0.0232], [0.5395, 0.0437], [0.7195, 0.0652], [0.8995, 0.0858], [1.0795, 0.1047]], "one_layer_as_it_lies_in_the_joint": {"method": "HSE06 plus r²SCAN's spin–orbit shift", "band_gap_eV": 4.35}, "bilayer": {"method": "HSE06 plus r²SCAN's spin–orbit shift", "band_gap_eV": 4.18}}, "structure_before_relaxing": {"lattice_angstrom": [[4.004, 0.0, 0.0], [0.0, 5.835, 0.0], [0.0, 0.0, 37.8]], "symbols": ["K", "C", "O", "K", "O", "C", "O", "H", "C", "O", "O", "H", "C", "O", "C", "C", "H", "H", "H", "H", "K", "C", "O", "O", "K", "C", "H", "O", "C", "O", "O", "C", "H", "O", "C", "H", "H", "C", "H", "H"], "positions_angstrom": [[0.065, 4.942, 12.152], [2.236, 2.113, 11.383], [2.062, 3.105, 12.121], [1.768, 2.025, 14.636], [1.978, 0.93, 11.647], [2.856, 2.384, 9.993], [3.775, 0.187, 14.667], [2.986, 0.514, 9.289], [3.601, 5.031, 15.405], [3.506, 3.39, 9.824], [3.859, 3.848, 15.14], [2.851, 3.432, 17.499], [2.981, 5.302, 16.795], [2.331, 0.472, 16.964], [2.666, 1.369, 8.928], [3.171, 4.287, 17.86], [1.667, 1.314, 8.696], [3.151, 1.636, 8.091], [2.686, 4.554, 18.697], [0.166, 4.232, 18.092], [3.601, 0.893, 25.648], [0.81, 3.451, 27.807], [1.688, 4.905, 26.153], [3.895, 5.648, 23.133], [1.898, 3.81, 23.164], [1.43, 3.722, 26.417], [0.68, 5.321, 28.511], [1.603, 2.73, 25.679], [0.065, 0.804, 22.395], [0.16, 2.445, 27.976], [3.811, 1.987, 22.66], [0.999, 4.466, 28.872], [0.815, 2.403, 20.301], [1.335, 5.363, 20.836], [0.685, 0.533, 21.005], [0.515, 4.199, 29.709], [1.999, 4.521, 29.104], [0.495, 1.548, 19.94], [0.98, 1.281, 19.103], [3.5, 1.603, 19.708]], "layer": [0, 0, 0, 0, 0, 0, 0, 0, 0, 0, 0, 0, 0, 0, 0, 0, 0, 0, 0, 0, 1, 1, 1, 1, 1, 1, 1, 1, 1, 1, 1, 1, 1, 1, 1, 1, 1, 1, 1, 1]}, "structure": {"lattice_angstrom": [[3.9048, -0.008, 0.0], [-0.0119, 5.8198, 0.0], [0.0, 0.0, 37.8]], "symbols": ["K", "C", "O", "K", "O", "C", "O", "H", "C", "O", "O", "H", "C", "O", "C", "C", "H", "H", "H", "H", "K", "C", "O", "O", "K", "C", "H", "O", "C", "O", "O", "C", "H", "O", "C", "H", "H", "C", "H", "H"], "positions_angstrom": [[0.418, 5.08, 12.381], [2.562, 2.263, 11.615], [2.375, 3.268, 12.336], [2.02, 2.158, 14.799], [2.289, 1.071, 11.89], [3.243, 2.508, 10.238], [3.961, 0.343, 14.851], [3.392, 0.511, 9.491], [3.765, 5.152, 15.566], [3.957, 3.478, 10.077], [4.076, 3.968, 15.297], [2.909, 3.361, 17.595], [3.041, 5.384, 16.925], [2.374, 0.562, 17.082], [3.006, 1.483, 9.174], [3.212, 4.339, 17.978], [1.931, 1.342, 9.038], [3.468, 1.793, 8.239], [2.654, 4.599, 18.877], [0.371, 4.253, 18.215], [3.145, 0.733, 25.419], [0.32, 3.305, 27.563], [1.274, 4.742, 25.911], [3.507, 5.462, 22.949], [1.543, 3.654, 23.001], [1.001, 3.549, 26.186], [0.171, 5.301, 28.309], [1.188, 2.545, 25.465], [-0.202, 0.661, 22.235], [-0.394, 2.335, 27.724], [3.392, 1.837, 22.504], [0.558, 4.329, 28.627], [0.654, 2.452, 20.206], [1.189, 5.251, 20.719], [0.522, 0.429, 20.875], [0.095, 4.019, 29.561], [1.632, 4.471, 28.762], [0.351, 1.474, 19.822], [0.909, 1.213, 18.924], [3.192, 1.559, 19.586]], "layer": [0, 0, 0, 0, 0, 0, 0, 0, 0, 0, 0, 0, 0, 0, 0, 0, 0, 0, 0, 0, 1, 1, 1, 1, 1, 1, 1, 1, 1, 1, 1, 1, 1, 1, 1, 1, 1, 1, 1, 1]}, "run_times": ["r²SCAN+rVV10 relaxation of the lattice in the DFT code, 2 runs (40 atoms): 1,193 to 3,354 s each on 16 vCPUs (AMD EPYC, Intel Xeon).", "r²SCAN+rVV10 relaxation, 3 runs (20 to 40 atoms): 156 to 690 s each on 16 vCPUs (AMD EPYC).", "r²SCAN+rVV10 single points, 52 runs (40 atoms): 163 to 1,045 s each on 16 vCPUs (AMD EPYC, Intel Xeon).", "r²SCAN+rVV10 band edges, 4 runs (20 to 40 atoms): 12 to 63 s each on 16 vCPUs (AMD EPYC).", "r²SCAN spin–orbit band edges, 2 runs (20 to 40 atoms): 89 to 430 s each on 60 vCPUs (Intel Xeon).", "HSE06 band edges, 2 runs (20 to 40 atoms): 648 to 2,235 s each on 16 vCPUs (AMD EPYC)."]}